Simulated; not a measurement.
{"formula": "Cs2Ni2US4", "space_group": "C2/m", "property": "Bader charges", "method": {"name": "r²SCAN, with Bader's analysis of the density", "program": "our DFT code", "known_error": "In our tests on over 100 crystals, our DFT code's and VASP's mean charges of an element differed by 0.01 e in the median, and by about 0.3 e at most, in perchlorates, where our DFT code's match a calculation with all the electrons."}, "notes": ["Sites are numbered by element in the order of the structure's list, and are given only where an element's atoms differ by 0.05 e or more.", "A Bader charge is not an oxidation state: in a salt it's usually smaller, and in an alloy it also counts how the atoms share the space.", "Our own script averages the atoms' charges, and gives any maximum of the density on a bond between two like atoms of a non-metal or metalloid to those atoms.", "Electrons between the atoms, as in an electride, count as an atom's unless the density has a maximum there.", "The values leave out spin–orbit coupling.", "The remaining notes are on the crystal's structure and ground state.", "A partly filled 5f shell has several states in r²SCAN, and a calculation can end in one that is up to 0.1 eV per atom above the lowest, with another gap and another ranking of the magnetic orders. In our tests, r²SCAN's volumes for metals with moments on uranium ran from 4% too small to 7% too large.", "DFT can miss strong correlation in the 5f bands of uranium, so the real states at the Fermi level may be quite different.", "r²SCAN can give a metal moments that are too large, or that the real one lacks, and can choose the wrong order."], "caution": "The crystal's structure or ground state is in some doubt; see the notes after the results.", "structure": {"cell": {"a": 14.422, "b": 3.956, "c": 8.129, "beta": 108.41}, "sites": [["Cs", "4i", 0.1405, 0, 0.5598], ["Ni", "4i", 0.3167, 0, 0.0129], ["U", "2a", 0, 0, 0], ["S", "4i", 0.1957, 0, 0.1393], ["S", "4i", 0.4725, 0, 0.2118]], "relaxed_in": "r²SCAN", "starting_structure": "a calculated one from the Alexandria database"}, "values": {"mean_charges_e": {"Cs": 0.78, "Ni": 0.47, "U": 2.0, "S": -1.12}, "charges_of_unlike_sites_e": {"S1": -1.06, "S2": -1.18}, "mean_basin_volumes_Å3": {"Cs": 34.4, "Ni": 12.8, "U": 19.4, "S": 26.6}}, "ground_state": {"method": "r²SCAN", "program": "our DFT code", "energy_above_hull_meV_per_atom": 34, "magnetic_order": "ferrimagnetic", "kind_of_order_is_decided_in_this_method": false}, "notes_on_the_results": {"notes": ["The remaining notes are on the crystal's structure and ground state.", "The ground state's moments on uranium are the spins alone, without the orbital moments that spin–orbit coupling brings. The real moments on uranium, and their order, may be quite different, and in many such metals they vanish."]}, "run_times": {"this_property": ["Our DFT code, r²SCAN single point with Bader charges (9 atoms, 432 k-points, spin-polarised): 68 s on 16 vCPUs (Intel Xeon)."]}}